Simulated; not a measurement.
{"formula": "BeCr2O4", "space_group": "Pnma", "property": "electronic permittivity and Born charges", "method": {"name": "HSE06 perturbation theory, with the ions held, on the structure from r²SCAN+U (U = 1 eV on Cr), in its magnetic order and averaged over that order's domains", "program": "dft", "known_error": "In our tests of HSE06 on 15 magnetic insulators, beside four in which it gave no value or didn't finish, the electronic permittivity was typically 6% from the measured one, and no crystal's mean error was much over 10%, except in two compounds of Eu, whose values were 20 and 51% too high."}, "notes": ["The indices and the reflectance, at normal incidence, hold well below the gap and above the vibrations, and the polarisability is by Clausius and Mossotti's relation. A single permittivity is a mean over directions, and the single index and the reflectance follow from the mean electronic permittivity. The principal indices are listed lowest first, and the birefringence is their spread.", "Tensors have x along a and y in the plane of a and b, and a Born tensor is that of the atom at its site's listed position, with a row for each direction of the field. An element's sites are numbered in the structure's order.", "The structure's stability wasn't tested in HSE06.", "The remaining notes are on the crystal's structure and ground state.", "In our tests on oxides, the gap in r²SCAN with a U missed measured ones by 0.5 eV on average, and was about as often too wide as too narrow.", "r²SCAN+U can choose the wrong magnetic order, or give one to a crystal that really has none."], "values": {"electronic_permittivity": 4.46, "refractive_index": 2.11, "principal_refractive_indices": [2.071, 2.124, 2.141], "birefringence": 0.07, "reflectance_below_the_gap": 0.128, "electronic_polarisability_Å3_per_formula_unit": 8.11, "electronic_permittivity_tensor": [[4.51, 0, 0], [0, 4.58, 0], [0, 0, 4.29]], "born_charges_e": [{"site": "Be", "mean": 1.85, "tensor": [[1.6, 0, 0], [0, 1.67, 0], [0, 0, 2.29]]}, {"site": "Cr1", "mean": 2.99, "tensor": [[3.01, 0.35, 0.18], [0.37, 3.26, 0.35], [0.32, 0.56, 2.69]]}, {"site": "Cr2", "mean": 3.31, "tensor": [[3.56, 0, -0.14], [0, 3.32, 0], [-0.24, 0, 3.05]]}, {"site": "O1", "mean": -1.98, "tensor": [[-1.97, 0, 0.02], [0, -1.9, 0], [0.01, 0, -2.08]]}, {"site": "O2", "mean": -2.05, "tensor": [[-2.19, 0, -0.63], [0, -1.96, 0], [-0.64, 0, -2.01]]}, {"site": "O3", "mean": -2.06, "tensor": [[-2.01, 0.11, -0.29], [0.05, -2.2, 0.53], [-0.31, 0.58, -1.97]]}]}, "structure": {"cell": {"a": 9.821, "b": 5.668, "c": 4.559}, "sites": [["Be", "4c", 0.0927, 0.25, 0.4303], ["Cr", "4a", 0, 0, 0], ["Cr", "4c", 0.2689, 0.25, 0.9968], ["O", "4c", 0.0928, 0.25, 0.7751], ["O", "4c", 0.4392, 0.25, 0.2278], ["O", "8d", 0.1631, 0.0231, 0.2593]], "relaxed_in": "r²SCAN+U (U = 1 eV on Cr)", "starting_structure": "a calculated one from the Materials Project"}, "ground_state": {"method": "r²SCAN+U", "program": "dft", "energy_above_hull_meV_per_atom": 0, "magnetic_order": "antiferromagnetic"}, "run_times": {"this_property": ["HSE06 single point (28 atoms, 12 k-points, spin-polarised): 40 s on 16 vCPUs (AMD EPYC).", "HSE06 DFPT permittivity and Born charges with their ground state (28 atoms, 12 k-points, further k-points of its own for the field's response, spin-polarised): 7.4 min on 16 vCPUs (AMD EPYC).", "Together these used 2.1 vCPU-hours."]}}